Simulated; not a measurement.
{"formula": "K2WBr6", "space_group": "I4/m", "property": "magnetic ordering temperature, exchange couplings and magnons", "method": {"name": "r²SCAN+U+rVV10 (U = 3 eV on W) fit to collinear orders' energies, with a classical Monte Carlo", "program": "The DFT code and UppASD 6.0.2", "known_error": "On oxides and fluorides with a U it was mostly too low, and came within a quarter of the measured ordering temperature for 7 of 9 in our first test but only 1 of 11 in a second, where it gave 0.1 to 2 times the measured one, and it was far too high for a ferromagnetic iodide."}, "notes": ["The couplings are from the energies of collinear orders, with the relaxed crystal held. 10 runs were made, in cells of up to 36 atoms. The k-meshes have 12 to 24 points.", "The magnons are from linear spin-wave theory without anisotropy.", "The Curie–Weiss temperature is much rougher than an ordering temperature, and can have the wrong sign where couplings compete.", "A coupling's neighbours are the number of such pairs that an atom of its first site has, on average.", "With the same couplings, quantum spins S would have mean-field and Curie–Weiss temperatures (S + 1)/S times as large as these classical ones.", "With a U the couplings and magnons may still be too strong. Classical spins order too low, which can hide that in the temperature.", "The values leave out spin–orbit coupling.", "The remaining notes are on the crystal's structure and ground state.", "The magnetic orders were compared without spin–orbit coupling, which is strong on W, and can change which is lowest.", "r²SCAN+U+rVV10 can choose the wrong magnetic order, or give one to a crystal that really has none."], "caution": "Some of these results are doubtful; see the notes after them.", "values": {"neel_temperature_K": 7.2, "mean_field_temperature_K": 11, "curie_weiss_temperature_K": -20, "model_keeps_the_order": true, "magnon_bandwidth_meV": 4.0, "fastest_magnon_speed_km_per_s": 3.4, "slowest_magnon_speed_km_per_s": 1.3, "mean_spins_with_what_they_induce_μB": {"W": 2.0}, "chief_couplings": [{"pair": "W–W", "distance_Å": 7.02, "neighbours": 4, "spins": "parallel", "J_meV": -0.3}, {"pair": "W–W", "distance_Å": 7.48, "neighbours": 8, "spins": "opposed", "J_meV": -0.5}]}, "measured": ["Measured on K2WBr6 (phase not stated): Curie-Weiss temperature -200 K."], "structure": {"cell": {"a": 7.025, "c": 11.175}, "sites": [["K", "4d", 0, 0.5, 0.25], ["W", "2a", 0, 0, 0], ["Br", "4e", 0, 0, 0.2329], ["Br", "8h", 0.1928, 0.3047, 0]], "relaxed_in": "r²SCAN+U+rVV10 (U = 3 eV on W)", "starting_structure": "a calculated one, made by putting other elements into a structure from the Materials Project or the Crystallography Open Database and relaxing it with the learned potential PET-OMat"}, "ground_state": {"method": "r²SCAN+U+rVV10", "program": "dft", "energy_above_hull_meV_per_atom": 0, "magnetic_order": "antiferromagnetic"}, "notes_on_the_results": {"notes": ["They are fitted to E = −Σ J e·e over pairs of unit vectors, so a positive J favours parallel spins. There are 2 couplings, out to 7.5 Å, which take in those of longer bonds. The fit misses the energies by 0.01 meV per spin, where those energies span 4.0 meV per spin.", "All of one atom's couplings add up to: W +2.76 meV. In such a sum each counts as positive where it favours this order. In the model, parallel spins lie 4.0 meV per spin above this order, with the structure held.", "In the model this order is stable against every small turn, so no spiral, canting or other order lies lower.", "Couplings that oppose this order cancel 31% of those that favour it. The Monte Carlo's figure is sensitive to errors in that share.", "The remaining notes are on the crystal's structure and ground state.", "The gap in r²SCAN+U+rVV10 may be too narrow, but a U on Mo or W can also open a gap in a crystal that is really a metal."]}, "run_times": {"this_property": ["r²SCAN+U+rVV10 single point, 2 runs (18 atoms, 16 k-points, spin-polarised): 10 to 11 s each on 4 vCPUs (AMD EPYC).", "r²SCAN+U+rVV10 single point, 8 runs (spin-polarised): from 6 s (18 atoms, 18 k-points) to 35 s (36 atoms, 12 k-points) on 16 vCPUs, summing to 2.0 min.", "UppASD, classical Heisenberg Monte Carlo temperature scan with the model's ground state and spin waves (2 spins and 12 couplings per cell, supercells of some thousands of spins): 16 s on 16 vCPUs (Intel Xeon).", "Together these used 38 vCPU-minutes."]}}